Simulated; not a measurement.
{"formula": "TiV2Ga", "space_group": "Cmcm", "property": "orbital make-up of the electronic states", "method": {"name": "r²SCAN, with Löwdin's projections of the states", "program": "our DFT code", "known_error": "In our tests on 61 crystals, our DFT code and VASP agreed within 0.05 eV on a centre and 1 point on a share nine times in ten, but another choice of orbitals often changes a share by 10 to 60% of itself, and typically moves a centre by 0.1 eV, or by 0.3 for an early metal's d and 0.7 for a metal's p."}, "notes": ["Our DFT code projects the states on free atoms' orbitals, made orthogonal by Löwdin's method, and our own script averages over energy, so counts and shares are approximate.", "A shell's centre is the mean energy of the middle 80% of its filled states, over all its element's atoms, and its marks are the means around their 10% and 90% points. Its count includes its share of the bonds, so a formally empty shell has one too.", "Energies are from the Fermi level, and states are counted down to −17 eV. A shell may have gaps between its marks, so its centre is a mean and needn't be a level. Weight in a distant band can pull a mark far out, and the centre too.", "Densities of states are of both spins, and are converged to about 5%, except beside narrow peaks and in dips. Those at the Fermi level are averaged over about 0.1 eV, so beside a steep edge they take in its tail.", "The rest of the states lies in shells that aren't named, such as most elements' outer s, or in no orbital, as between the atoms. Most metals' empty p shells aren't projected on, so their neighbours' counts and shares take in part of that weight."], "caution": "The crystal's structure or ground state is in some doubt; see the notes after the results.", "structure": {"cell": {"a": 3.165, "b": 18.548, "c": 4.027}, "sites": [["Ti", "4c", 0, 0.1948, 0.25], ["V", "4c", 0, 0.5618, 0.25], ["V", "4c", 0, 0.9504, 0.25], ["Ga", "4c", 0, 0.3394, 0.25]], "relaxed_in": "r²SCAN", "starting_structure": "a calculated one from the Alexandria database"}, "values": {"filled_shells": {"Ti 3d": {"electrons_per_atom": 2.9, "centre_eV": -1.28, "lower_mark_eV": -4.1, "upper_mark_eV": -0.2}, "V 3d": {"electrons_per_atom": 4.0, "centre_eV": -1.45, "lower_mark_eV": -3.0, "upper_mark_eV": -0.4}, "Ga 4s": {"electrons_per_atom": 1.2, "centre_eV": -6.71, "lower_mark_eV": -8.3, "upper_mark_eV": -3.2}, "Ga 4p": {"electrons_per_atom": 2.7, "centre_eV": -2.4, "lower_mark_eV": -5.2, "upper_mark_eV": -0.8}}, "states_at_the_fermi_level_per_eV_per_atom": 0.98, "mean_states_per_eV_per_atom_in_ranges_from_the_fermi_level": {"−1.5 to 0 eV": 1.25, "−0.3 to 0 eV": 1.02, "0 to 0.3 eV": 0.9, "0 to 1.5 eV": 0.81}, "shares_at_the_fermi_level_percent": {"V 3d": 48, "Ti 3d": 35, "Ga 4p": 6, "the rest": 10}, "states_at_the_fermi_level_per_eV_per_atom_of_its_element": {"Ti 3d": 1.38, "V 3d": 0.95, "Ga 4s": 0.013, "Ga 4p": 0.25}}, "ground_state": {"method": "r²SCAN", "program": "our DFT code", "energy_above_hull_meV_per_atom": 53, "magnetic_order": "antiferromagnetic"}, "repeats": [{"of": "the analysis of the shells", "report": ["Our own script projected VASP's r²SCAN states of our DFT code's structure on free atoms' orbitals, made orthogonal by Löwdin's method, so counts and shares are approximate.", "Filled states per atom, of the shells that this analysis covers, with their centre, and in brackets their mean energies around the 10% and the 90% mark: Ti 3d, 2.9 electrons at −1.28 eV (−4.03 to −0.21); V 3d, 4.0 electrons at −1.45 eV (−3.03 to −0.35); Ga 4s, 1.2 electrons at −6.70 eV (−8.31 to −3.18); Ga 4p, 2.6 electrons at −2.40 eV (−5.18 to −0.80).", "Energies are from the Fermi level, and states are counted down to −17 eV. A shell may have gaps between its marks, and a little weight in a distant band can pull either one far out."]}, {"of": "the analysis of the Fermi level", "report": ["Our own script projected VASP's r²SCAN states of our DFT code's structure on free atoms' orbitals, made orthogonal by Löwdin's method, so counts and shares are approximate.", "States at the Fermi level, per eV and per atom of each element: Ti 3d 1.366, V 3d 0.936, Ga 4s 0.013 and Ga 4p 0.246. So the states there are 35% Ti 3d, 48% V 3d, 6% Ga 4p and 10% in other orbitals.", "All the states, of both spins, per eV and atom: 0.967 at the Fermi level. Below it they average 1.020 over 0.3 eV and 1.253 over 1.5 eV, and above it 0.895 and 0.811.", "Within 1.5 eV of the Fermi level, and averaged over about 0.1 eV, that density is highest (1.67) at the lower end of that range. It is lowest (0.69) at +0.85 eV."]}], "notes_on_the_results": {"notes": ["Within 1.5 eV of the Fermi level the density of states, per eV and atom and averaged over about 0.1 eV, is highest (1.67) at the lower end of that range. Within 1.5 eV of the Fermi level it is lowest (0.70) at +0.80 eV.", "The remaining notes are on the crystal's structure and ground state.", "DFT often gives a metal weak moments that the real one lacks, so this one's may not be real.", "In its magnetic order, a distortion shifts atoms by up to 0.01 Å, which is averaged out in the structure that is given."]}, "run_times": {"this_property": ["Our DFT code, r²SCAN single point with density of states (16 atoms, 196 k-points, 1,183-point k-mesh for the density of states, spin-polarised): 5.1 min on 16 vCPUs (AMD EPYC)."]}}